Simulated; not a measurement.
{"formula": "KLiBaCl4", "space_group": "P2_1/m", "property": "spin–orbit splittings at the band edges", "method": {"name": "r²SCAN with spin–orbit coupling", "program": "dft", "known_error": "In our tests on 11 semiconductors with no atom heavier than tellurium, r²SCAN's split-off energies were typically 5% under the measured ones (in Carrier and Wei, arXiv:cond-mat/0403409), while its gaps are usually too narrow, and its spin splittings have had only one test against measurement (Sakano et al., arXiv:1205.3005)."}, "notes": ["The bands, and so the gap, were made self-consistent with spin–orbit coupling, with no atom moved.", "The crystal has an inversion, which with time reversal keeps every level twofold, so no band's spins are split.", "The remaining notes are on the crystal's structure and ground state.", "The gap of a halide in r²SCAN+rVV10 is typically 25 to 35% too narrow, by our tests."], "values": {"r²SCAN_gap_without_the_coupling_eV": 5.76, "r²SCAN_gap_with_the_coupling_eV": 5.75, "valence_top_at": "Γ", "conduction_bottom_at": "Γ", "valence_spin_splitting_meV": 0, "valence_spin_splitting_coefficient_α_eV_Å": 0, "conduction_spin_splitting_meV": 0, "conduction_spin_splitting_coefficient_α_eV_Å": 0}, "structure": {"cell": {"a": 6.48, "b": 6.827, "c": 8.946, "beta": 110.88}, "sites": [["K", "2e", 0.1822, 0.25, 0.0374], ["Li", "2e", 0.7665, 0.25, 0.1983], ["Ba", "2e", 0.283, 0.25, 0.5793], ["Cl", "2e", 0.5696, 0.25, 0.3683], ["Cl", "2e", 0.6057, 0.25, 0.9257], ["Cl", "4f", -0.0135, 0.4967, 0.7191]], "relaxed_in": "r²SCAN+rVV10", "starting_structure": "a calculated one from the Alexandria database"}, "ground_state": {"method": "r²SCAN+rVV10", "program": "dft", "energy_above_hull_meV_per_atom": 40, "magnetic_order": "none"}, "notes_on_the_results": {"notes": ["Without the coupling, neither edge is a threefold level that lies clear of the other bands, so no split-off energy is given."]}, "run_times": {"this_property": ["r²SCAN single point (14 atoms, 24 k-points): 14 s on 4 vCPUs (Intel Xeon).", "r²SCAN single point (14 atoms, 120 k-points): 8 s on 16 vCPUs (Intel Xeon).", "r²SCAN single point with band energies (14 atoms, 24 k-points, bands at 84 k-points): 11 s on 16 vCPUs (Intel Xeon).", "r²SCAN single point with band energies (14 atoms, 24 k-points, bands at 22 k-points): 25 s on 4 vCPUs (Intel Xeon).", "r²SCAN+SOC single point with band energies (14 atoms, 24 k-points, with a search for the band edges over many further k-points): 9 s on 16 vCPUs (AMD EPYC).", "Together these used 10 vCPU-minutes."]}}